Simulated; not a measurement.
{"formula": "Ba2YGaS5", "space_group": "P-1", "property": "band gap under pressure", "method": {"name": "r²SCAN+rVV10, from cells of slightly less and more volume with the shape and atoms relaxed, at 0 K", "program": "dft", "known_error": "In our tests of r²SCAN on nine mostly stiff crystals without moments, the gap's dE/d ln V was on average 1.0 eV from the measured one and its dE/dP 7 meV per GPa, though a soft crystal's error per GPa can be many times that."}, "notes": ["The remaining notes are on the crystal's structure and ground state.", "The gap in r²SCAN+rVV10 is typically 20 to 30% too narrow, by our tests."], "structure": {"cell": {"a": 7.045, "b": 8.379, "c": 9.061, "alpha": 103.61, "beta": 103.15, "gamma": 107.5}, "sites": [["Ba", "2i", 0.1306, 0.4755, 0.2878], ["Ba", "2i", 0.1659, 0.9916, 0.2967], ["Y", "2i", 0.4964, 0.2293, 0.9976], ["Ga", "2i", 0.3047, 0.3712, 0.6876], ["S", "2i", -0.0052, 0.2429, 0.4949], ["S", "2i", 0.209, 0.9119, 0.9469], ["S", "2i", 0.2153, 0.4079, 0.9239], ["S", "2i", 0.4819, 0.6478, 0.6893], ["S", "2i", 0.4876, 0.1892, 0.6866]], "relaxed_in": "r²SCAN+rVV10", "starting_structure": "a guess, made by putting other elements into another crystal's structure, and relaxing or resizing it with learned potentials"}, "values": {"gap_slope_with_pressure_meV_per_GPa": -70.7, "gap_slope_with_log_volume_eV": 3.01, "least_direct_gap_slope_with_log_volume_eV": 2.88, "hydrostatic_bulk_modulus_GPa": 42.6}, "ground_state": {"method": "r²SCAN+rVV10", "program": "dft", "energy_above_hull_meV_per_atom": 0, "band_gap_eV": 2.39, "magnetic_order": "none"}, "notes_on_the_results": {"notes": ["With 2% less and more volume (steps of 0.02 in ln V), and the shape and atoms relaxed, the pressure changes by +0.90 and −0.80 GPa, which is a bulk modulus of 42.6 GPa. Each 1% of volume changes a by 0.36%, b by 0.26% and c by 0.35%, and the angles too.", "The r²SCAN+rVV10 gap changes by −62 meV when squeezed and by +58 meV when stretched, so dE/d ln V is 3.01 eV and dE/dP is −70.7 meV per GPa.", "The least direct gap changes by −59 meV when squeezed and by +56 meV when stretched, so its dE/d ln V is 2.88 eV and its dE/dP is −67.6 meV per GPa."]}, "run_times": {"this_property": ["r²SCAN+rVV10 relaxation in a fixed cell, 11 runs (18 atoms, 96 k-points): from 32 s (3 steps) to 47 s (5 steps) on 16 vCPUs (AMD EPYC), summing to 7.3 min.", "r²SCAN+rVV10 single point with band energies, 3 runs (18 atoms, 36 k-points): from 15 s to 19 s (both of those: bands at 53 k-points) on 16 vCPUs (AMD EPYC), summing to 52 s.", "Together these used 2.2 vCPU-hours."]}}